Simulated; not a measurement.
{"film": "amorphous In–Zn oxide (In:Zn = 1:5)", "defect": "an oxygen vacancy", "method": "Plane-wave PAW DFT in VASP 6.6.1, with the potentials In_d, Ga_d_GW, Zn, O and H, at 450 eV, in a periodic amorphous cell of about 72 metal atoms, made self-consistent at the one k-point (¼, ¼, ¼). Each run begins with a rough one in PBEsol, which in a charged cell gives a BRMIX warning, as it starts from neutral atoms. Every run is a single point at a structure that r²SCAN relaxed in our DFT code, in a cell that a learned potential had quenched. A defect's structure is a minimum from a search about one site. It needn't be the lowest there, nor its charge the stable one. The cell has one defect for about 100 O, and a uniform background cancels any charge. Its O are matched to the perfect film's by the least movement, which also names any vacant site, and a distance from the defect is from the nearest of that site and its H. The O K edge is the absorption of X-rays by one O's 1s electron, in the dipole approximation, as the mean of three polarisations. The cell is made self-consistent, without spin, with a whole 1s electron or half of one taken from that O and from the cell, in the meta-GGA r²SCAN or LAK. With that density held, the empty levels are found at four special k-points. A line's energy is its level, plus the cost in total energy of the whole hole in the same functional, plus one constant for each method, which puts crystalline ZnO's highest peak at 537.6 eV, the median of seven published spectra, which span 1.1 eV. Lines are Gaussians, 1 eV wide at half height, and there are no vibrations or excitations of a second electron. Everything is for 528 to 548 eV. The edge is where the cross-section first reaches 0.25 Mb, the mean energy is weighted by it, and a peak is a maximum that stands out by 3% of the highest. An initial-state shift is the depth of r²SCAN's 1s level with no hole, less the mean in the perfect cell. For that, the levels of the half of the atoms that lie furthest from the defect are aligned with the perfect cell's. The O is the hydroxyl's, or at a vacancy the one within 4 Å whose level the vacancy changes most, up or down. It's compared with the O at the same site of the perfect film. A film's spectrum would be the mean over all its O. The initial-state shifts aren't corrected for the charged defect's periodic images or background. In, Ga and Zn count as bonded to O within 2.65, 2.35 and 2.5 Å, and to H within 2.45, 2.2 and 2.25, and H to O within 1.3.", "film's_making": "The film is modelled by 6 cubic, periodic and stoichiometric cells of 150 atoms, with no surface and no hydrogen of their own. A learned potential cooled each from a melt, at 30 K/ps from 1,900 to 700 K, at no pressure. Most compositions were cooled more slowly, but those like this one then tend to crystallise. 2 more of this film's cells were dropped for beginning to crystallise. r²SCAN relaxed the cells to zero pressure, though a cube keeps a shear stress of about 1 GPa, and aged them: it put a vacancy (neutral, and +2) or a proton at each O, or a hydride beside each metal atom, relaxed, undid that and relaxed again, and kept any form that was over 0.04 eV lower with no O–O or metal–metal bond. A wider search can still find lower ones. A sputtered or ALD film isn't made so, and its structure may differ.", "known_errors": "At three sites in r²SCAN with a whole hole, a 3×3×3 mesh in place of the four k-points changed the cross-section by 1% on average, and moved the edge and peaks by at most 0.1 eV, though a faint peak can come or go. No larger cell was tried, and no second code has repeated a spectrum.", "lab_check": "Six measured peaks of crystalline β-Ga₂O₃, In₂O₃ and Mg(OH)₂ were compared with our nearest ones. On the scale that we had fixed beforehand, from the highest peaks of ZnO and MgO, r²SCAN's with a whole hole were 1.0 eV off on average, or 30% of the peaks' spacing, which misses our bar of 15%. That matched different peaks of MgO, so after seeing the spectra we set the scale here on ZnO alone. On it the miss is 0.5 eV (15%) with a whole hole in either functional, which is no fresh test. Half a hole does as well on the oxides, but gives no separate first peak in the hydroxide. The heights weren't checked, and we found no measured spectrum of a film like these or of a defect.", "series": "O K edges: oxygen vacancies in amorphous In–Zn oxide (In:Zn = 1:5)", "cell": {"name": "cell 5, site 81", "atoms_with_no_defect": "In12 Zn60 O78", "side_Å": 12.18, "film's_density_g/cm³": 5.92}, "charge": "+2", "metals_about_the_vacant_site_in_the_perfect_film": "Zn4", "atoms_within_4_Å_of_the_defect_or_described_below,_by_their_numbers_in_this_cell,_xyz_in_Å": "the vacant site: 0.00 0.00 0.00; Zn 63: -1.09 1.17 0.59; O 132: -1.59 -0.63 0.81; O 74: 0.78 1.30 1.82; Zn 53: -0.89 -2.21 -0.25; O 138: 0.47 -2.00 -1.54; O 117: -1.99 1.41 -1.20; Zn 45: 1.55 -0.52 2.18; Zn 26: -2.63 -0.58 -1.10; O 123: 2.71 0.60 -1.17; In 9: 2.43 -1.52 -1.05; O 75: 2.41 -1.82 1.09; Zn 18: -1.21 -1.71 2.49; Zn 30: 1.71 2.21 -1.72; Zn 16: -1.08 1.24 -2.87; O 102: -0.33 -3.10 1.37; O 115: -1.29 3.11 0.77; O 80: -1.68 -0.67 -2.95; Zn 59: 0.56 3.35 1.25; O 76: 0.16 -0.86 3.54; Zn 58: -0.25 1.09 3.54; Zn 19: -0.13 -1.77 -3.42; O 134: 0.63 1.94 -3.30; O 120: -2.81 -2.67 -0.69", "about_this_form": ["The film doesn't go back once this defect is undone, so its changes include a lasting rearrangement."], "O": "atom 74", "is": "the most changed O within 4 Å", "neighbours_(and_how_many_O_each_metal_has)": "Zn at 1.98 Å (4 O), Zn at 2.01 Å (4 O), Zn at 2.02 Å (4 O), Zn at 2.14 Å (4 O), Zn at 2.24 Å (4 O)", "from_the_defect_Å": 2.37, "in_the_perfect_film": "Zn at 1.90 Å (4 O), Zn at 1.93 Å (4 O), Zn at 1.95 Å (4 O), Zn at 1.97 Å (4 O)", "moved_from_there_Å": 0.43, "initial-state_shift_in_r²SCAN_eV": 0.62, "of_which_the_change_from_the_perfect_film_eV": 0.75, "absorption_in_the_perfect_film": {"cross-section_in_Mb_at_every_0.5_eV_from_528_eV": {"r²SCAN, whole hole": "0.00 0.00 0.00 0.00 0.00 0.01 0.02 0.07 0.15 0.28 0.44 0.63 0.78 0.88 0.93 0.93 0.94 0.96 0.99 0.97 0.83 0.72 0.64 0.52 0.45 0.44 0.43 0.42 0.40 0.40 0.43 0.48 0.49 0.46 0.44 0.44 0.46 0.51 0.52 0.52 0.49", "r²SCAN, half a hole": "0.00 0.00 0.00 0.00 0.01 0.03 0.06 0.12 0.20 0.30 0.43 0.56 0.69 0.80 0.87 0.92 0.98 1.09 1.21 1.15 1.05 0.98 0.77 0.60 0.57 0.57 0.56 0.52 0.49 0.51 0.55 0.59 0.56 0.51 0.49 0.52 0.57 0.61 0.62 0.58 0.55", "LAK, whole hole": "0.00 0.00 0.00 0.00 0.00 0.01 0.03 0.08 0.18 0.31 0.46 0.64 0.79 0.86 0.89 0.89 0.91 0.92 0.95 0.91 0.77 0.67 0.59 0.49 0.43 0.42 0.41 0.40 0.39 0.38 0.41 0.47 0.48 0.44 0.43 0.43 0.46 0.50 0.51 0.50 0.47"}, "peaks_in_eV_(and_Mb)": {"r²SCAN, whole hole": "537.1 (1.00), 543.8 (0.49), 547.0 (0.52)", "r²SCAN, half a hole": "537.1 (1.21), 543.5 (0.59), 546.8 (0.62)", "LAK, whole hole": "537.1 (0.95), 543.8 (0.49), 546.9 (0.51)"}, "edge_eV": {"r²SCAN, whole hole": 532.39, "r²SCAN, half a hole": 532.28, "LAK, whole hole": 532.27}, "mean_energy_eV": {"r²SCAN, whole hole": 539.19, "r²SCAN, half a hole": 539.43, "LAK, whole hole": 539.15}}, "absorption_with_the_defect": {"cross-section_in_Mb_at_every_0.5_eV_from_528_eV": {"r²SCAN, whole hole": "0.00 0.00 0.00 0.00 0.00 0.01 0.03 0.08 0.18 0.37 0.62 0.96 1.22 1.21 1.14 1.06 0.98 0.93 0.87 0.81 0.70 0.57 0.49 0.42 0.39 0.39 0.38 0.37 0.38 0.39 0.40 0.39 0.40 0.43 0.46 0.45 0.40 0.36 0.34 0.33 0.36", "r²SCAN, half a hole": "0.00 0.00 0.00 0.00 0.01 0.02 0.06 0.13 0.24 0.38 0.59 0.86 1.05 1.19 1.27 1.22 1.18 1.18 1.17 1.10 0.94 0.78 0.63 0.55 0.52 0.49 0.48 0.47 0.47 0.50 0.48 0.47 0.51 0.54 0.55 0.50 0.45 0.40 0.37 0.40 0.41", "LAK, whole hole": "0.00 0.00 0.00 0.00 0.00 0.01 0.04 0.09 0.21 0.42 0.69 1.02 1.20 1.15 1.07 0.99 0.92 0.88 0.81 0.76 0.66 0.54 0.47 0.41 0.37 0.37 0.36 0.36 0.37 0.37 0.38 0.38 0.39 0.42 0.45 0.43 0.38 0.35 0.33 0.32 0.35"}, "peaks_in_eV_(and_Mb)": {"r²SCAN, whole hole": "534.2 (1.24), 545.2 (0.47)", "r²SCAN, half a hole": "535.0 (1.27), 544.8 (0.55)", "LAK, whole hole": "534.0 (1.20), 545.2 (0.45)"}, "edge_eV": {"r²SCAN, whole hole": 532.21, "r²SCAN, half a hole": 532.04, "LAK, whole hole": 532.11}, "mean_energy_eV": {"r²SCAN, whole hole": 538.42, "r²SCAN, half a hole": 538.62, "LAK, whole hole": 538.35}}, "change_from_the_perfect_film_eV": {"edge": {"r²SCAN, whole hole": -0.18, "r²SCAN, half a hole": -0.24, "LAK, whole hole": -0.16}, "mean energy": {"r²SCAN, whole hole": -0.78, "r²SCAN, half a hole": -0.81, "LAK, whole hole": -0.8}}, "run_times": ["r²SCAN ground state, with core levels and field gradients, in VASP, 2 runs (149 to 150 atoms): 380 to 428 s each on 16 vCPUs (AMD EPYC, Intel Xeon).", "r²SCAN single point with a core hole, and its absorption at that density, in VASP, 2 runs (149 to 150 atoms): 1,724 to 1,734 s each on 16 vCPUs (AMD EPYC).", "r²SCAN single point with half a core hole, and its absorption at that density, in VASP, 2 runs (149 to 150 atoms): 1,011 to 1,307 s each on 16 vCPUs (AMD EPYC).", "LAK single point with a core hole, and its absorption at that density, in VASP, 2 runs (149 to 150 atoms): 1,377 to 1,408 s each on 16 vCPUs (AMD EPYC).", "LAK ground state, with core levels and field gradients, in VASP, 2 runs (149 to 150 atoms): 424 to 445 s each on 16 vCPUs (Intel Xeon)."]}